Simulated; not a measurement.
{"formula": "Pd(SO4)2", "space_group": "C2/m", "property": "spin–orbit splittings at the band edges", "method": {"name": "r²SCAN with spin–orbit coupling", "program": "dft", "known_error": "In our tests on 11 semiconductors with no atom heavier than tellurium, r²SCAN's split-off energies were typically 5% under the measured ones (in Carrier and Wei, arXiv:cond-mat/0403409), while its gaps are usually too narrow, and its spin splittings have had only one test against measurement (Sakano et al., arXiv:1205.3005)."}, "notes": ["The bands, and so the gap, were made self-consistent with spin–orbit coupling, with no atom moved.", "The crystal has an inversion, which with time reversal keeps every level twofold, so no band's spins are split.", "Coordinates of k are in the reciprocal axes of the conventional cell.", "The remaining notes are on the crystal's structure and ground state.", "In our tests on compounds of Rh, Ir, Pd, Pt or Au with oxygen or a halogen, the gap in r²SCAN+rVV10 was typically 30 to 50% narrower than HSE06's, which may itself be too wide."], "caution": "The crystal's structure or ground state is in some doubt; see the notes after the results.", "structure": {"cell": {"a": 9.518, "b": 6.59, "c": 4.55, "beta": 100.8}, "sites": [["Pd", "2a", 0, 0, 0], ["S", "4i", 0.1966, 0, 0.6576], ["O", "4i", 0.1748, 0, 0.321], ["O", "4i", 0.3467, 0, 0.7636], ["O", "8j", 0.115, 0.1754, 0.7654]], "relaxed_in": "r²SCAN+rVV10", "starting_structure": "a calculated one from the Alexandria database"}, "values": {"r²SCAN_gap_without_the_coupling_eV": 1.59, "r²SCAN_gap_with_the_coupling_eV": 1.59, "valence_top_at": "Γ", "conduction_bottom_at": "zone-boundary point k = (1, 0, −0.5)", "valence_spin_splitting_meV": 0, "valence_spin_splitting_coefficient_α_eV_Å": 0, "conduction_spin_splitting_meV": 0, "conduction_spin_splitting_coefficient_α_eV_Å": 0}, "ground_state": {"method": "r²SCAN+rVV10", "program": "dft", "energy_above_hull_meV_per_atom": 0, "magnetic_order": "none"}, "notes_on_the_results": {"notes": ["Without the coupling, neither edge is a threefold level that lies clear of the other bands, so no split-off energy is given.", "The remaining notes are on the crystal's structure and ground state.", "Learned potentials relaxed some other structures of this formula and put them higher, and DFT didn't calculate them, so one may still be lower."]}, "run_times": {"this_property": ["r²SCAN single point, 2 runs (11 atoms): 9 s (64 k-points) and 20 s (288 k-points) on 4 vCPUs (AMD EPYC).", "r²SCAN single point with band energies (11 atoms, 64 k-points, bands at 137 k-points): 9 s on 16 vCPUs (AMD EPYC).", "r²SCAN single point with band energies (11 atoms, 64 k-points, bands at 21 k-points): 12 s on 4 vCPUs (AMD EPYC).", "r²SCAN+SOC single point with band energies (11 atoms, 64 k-points, with a search for the band edges over many further k-points): 15 s on 16 vCPUs (AMD EPYC).", "Together these used 9.1 vCPU-minutes."]}}